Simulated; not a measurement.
{"material": "amorphous Ta₀.₈Mg₀.₂O₂.₂ on Si", "family": "amorphous insulators on silicon, germanium and other cubic channels", "design": {"channel": "Si", "host": "Ta", "guest": "Mg", "share": 0.2, "nitrogen": 0}, "what": "one periodic stack of amorphous Ta₀.₈Mg₀.₂O₂.₂ and Si(001), with two interfaces", "formula": "Mg7Ta28O93Si88", "method": "A stack is periodic, with two abrupt interfaces on Si(001), and has no native oxide, interlayer, hydrogen or fixed charge. The insulator has just enough extra anions to take the electrons of the faces' cut bonds. The insulator was melted and quenched between the faces by the learned potential PET-MAD, with every mass set to 25 u, under restraints that keep the channel whole, its back bonds free of anions, the anions apart and the film unpolarised. Then r²SCAN relaxed it for up to about eight steps at one k-point, with the channel's inner planes held, and lined up the two sides by the potentials at their atoms. The insulator's edges are medians over 6 cells of the glass alone, which PET-MAD quenched and r²SCAN relaxed. They are from PBE0 with 1/ε∞ of exact exchange, in one snapshot of PET-MAD's zero-point and 300 K vibrations. The channel's edges are HSE06's at r²SCAN's lattice, with the valence edge raised as spin–orbit coupling raises r²SCAN's. The code is our DFT code, but for the channel's lattice and spin–orbit shift and the glass's ε∞, which are VASP's.", "check_against_measurements": {"summary": "This method failed its check, against internal photoemission from one group on 12 channels and photoemission from seven groups on silicon. Between channels, a change in the insulator's conduction edge over the channel's valence edge was 0.68 eV off (root mean square), where 0.5 was allowed and predicting no change gives 0.70. A change of insulator was 0.69 eV off for electrons, against 0.64, and 0.87 for holes, against 0.92. Without silica, both were about twice as far off as predicting no change. Against internal photoemission, the conduction edges of insulators other than silica lay 0.5 eV too low on silicon, on average, and 0.5 eV too high on germanium. Barriers for holes were 0.7 eV too high on average, and Al₂O₃'s and HfO₂'s on silicon 0.9 to 2.3 eV too high. Nine of the alloy channels weren't compared, SiGe among them. The channel's gap, which the barrier for electrons subtracts, is unchecked, as are the density, the permittivity and the bonds.", "properties": {}}, "caveats": ["The potential feels no long-range field, and it sets where the ions near the interface end up, and so the interface's dipole. Melting eight pairs again in r²SCAN moved their mean barriers by up to 0.7 eV, and the standard errors leave that out.", "A stack has a gap if r²SCAN gives it over 0.3 eV at its one k-point. The others are averaged in, and the mean is unsound if they are the majority.", "By our own rule, a cell is partly crystallised if its cations' strongest Bragg peak is over half a perfect crystal's. Glassy ones have 0.15 to 0.4 of it, and some lie between.", "The hybrid's gaps of these glasses can miss those of real films by about 2 eV either way. Silica's is 9.9 eV against a measured 8.9 (Afanas'ev and Stesmans, 2000)."], "against_photoemission": "This very pair wasn't compared. In the check's Ta₂O₅ on Si, the barrier for holes is 0.53 eV above one group's measured value. This design may miss by another amount.", "this_stack": {"electron_barrier_ev": 0.608, "hole_barrier_ev": 4.187, "r2scan_gap_at_one_k_point_ev": 0.832}, "mean_of_all_stacks": {"electron_barrier_ev": 0.893, "hole_barrier_ev": 3.902, "percent_with_a_gap": 90.0}, "partly_crystallised": false, "strongest_bragg_peak_of_the_cations": 0.267, "mean_atom_of_the_channel_faces": {"bonds_to_insulator_anions": 2.0, "bonds_to_insulator_cations": 0.0, "bonds_along_the_face": 0.0, "share_with_under_four_bonds": 0.0}, "largest_force_left_ev_angstrom": 0.117, "quench_ps": 14.1, "structure_from_learned_potential": {"lattice_angstrom": [[10.88, 0.0, 0.0], [0.0, 10.88, 0.0], [0.0, 0.0, 31.269]], "sites_fractional": [["Si", 0.9632, 0.9779, 0.4338], ["Si", 0.2691, 0.2615, 0.4374], ["Si", 0.9693, 0.4702, 0.436], ["Si", 0.2701, 0.7649, 0.4363], ["Si", 0.4784, 0.9715, 0.4324], ["Si", 0.7654, 0.2614, 0.4327], ["Si", 0.4751, 0.4681, 0.4372], ["Si", 0.7675, 0.7636, 0.4339], ["Si", 0.1232, 0.3697, 0.3947], ["Si", 0.3736, 0.1221, 0.392], ["Si", 0.1216, 0.8729, 0.3944], ["Si", 0.3735, 0.6187, 0.3936], ["Si", 0.6208, 0.3714, 0.392], ["Si", 0.8694, 0.1212, 0.3887], ["Si", 0.6233, 0.8675, 0.3905], ["Si", 0.8741, 0.6196, 0.3918], ["Si", 0.0009, 0.2477, 0.3484], ["Si", 0.2447, 0.9985, 0.3491], ["Si", 0.0007, 0.7474, 0.349], ["Si", 0.2456, 0.4976, 0.3496], ["Si", 0.4986, 0.2464, 0.3481], ["Si", 0.7439, 0.9968, 0.3469], ["Si", 0.4972, 0.7425, 0.3482], ["Si", 0.7454, 0.4987, 0.3484], ["Si", 0.125, 0.125, 0.3044], ["Si", 0.375, 0.375, 0.3044], ["Si", 0.125, 0.625, 0.3044], ["Si", 0.375, 0.875, 0.3044], ["Si", 0.625, 0.125, 0.3044], ["Si", 0.875, 0.375, 0.3044], ["Si", 0.625, 0.625, 0.3044], ["Si", 0.875, 0.875, 0.3044], ["Si", 0.0, 0.0, 0.261], ["Si", 0.25, 0.25, 0.261], ["Si", 0.0, 0.5, 0.261], ["Si", 0.25, 0.75, 0.261], ["Si", 0.5, 0.0, 0.261], ["Si", 0.75, 0.25, 0.261], ["Si", 0.5, 0.5, 0.261], ["Si", 0.75, 0.75, 0.261], ["Si", 0.125, 0.375, 0.2175], ["Si", 0.375, 0.125, 0.2175], ["Si", 0.125, 0.875, 0.2175], ["Si", 0.375, 0.625, 0.2175], ["Si", 0.625, 0.375, 0.2175], ["Si", 0.875, 0.125, 0.2175], ["Si", 0.625, 0.875, 0.2175], ["Si", 0.875, 0.625, 0.2175], ["Si", 0.0, 0.25, 0.174], ["Si", 0.25, 0.0, 0.174], ["Si", 0.0, 0.75, 0.174], ["Si", 0.25, 0.5, 0.174], ["Si", 0.5, 0.25, 0.174], ["Si", 0.75, 0.0, 0.174], ["Si", 0.5, 0.75, 0.174], ["Si", 0.75, 0.5, 0.174], ["Si", 0.125, 0.125, 0.1305], ["Si", 0.375, 0.375, 0.1305], ["Si", 0.125, 0.625, 0.1305], ["Si", 0.375, 0.875, 0.1305], ["Si", 0.625, 0.125, 0.1305], ["Si", 0.875, 0.375, 0.1305], ["Si", 0.625, 0.625, 0.1305], ["Si", 0.875, 0.875, 0.1305], ["Si", 0.004, 0.997, 0.086], ["Si", 0.252, 0.2484, 0.0863], ["Si", 0.9952, 0.5046, 0.0893], ["Si", 0.2557, 0.7456, 0.0874], ["Si", 0.4973, 0.0032, 0.085], ["Si", 0.758, 0.2441, 0.0876], ["Si", 0.5012, 0.5006, 0.0868], ["Si", 0.7509, 0.7488, 0.0858], ["Si", 0.1253, 0.3838, 0.0493], ["Si", 0.3726, 0.1314, 0.0382], ["Si", 0.1318, 0.8696, 0.0444], ["Si", 0.3819, 0.6256, 0.0417], ["Si", 0.6339, 0.3756, 0.0476], ["Si", 0.8869, 0.1239, 0.0411], ["Si", 0.6252, 0.8723, 0.0428], ["Si", 0.8774, 0.624, 0.0422], ["Si", 0.9981, 0.279, 0.0024], ["Si", 0.2724, 0.9702, 0.9986], ["Si", 0.0258, 0.7279, 0.0011], ["Si", 0.2287, 0.5191, 0.0034], ["Si", 0.5303, 0.2449, 0.0011], ["Si", 0.7279, 0.0237, 0.0031], ["Si", 0.4876, 0.7668, 0.9963], ["Si", 0.7768, 0.4697, 0.0015], ["O", 0.6761, 0.2046, 0.8975], ["Ta", 0.7573, 0.0505, 0.897], ["O", 0.0423, 0.3835, 0.5569], ["Ta", 0.8056, 0.146, 0.5947], ["O", 0.5433, 0.4724, 0.8838], ["Mg", 0.497, 0.998, 0.8197], ["Mg", 0.4162, 0.7338, 0.8008], ["O", 0.8565, 0.6927, 0.719], ["O", 0.958, 0.5583, 0.611], ["O", 0.012, 0.5283, 0.4822], ["Ta", 0.5888, 0.1355, 0.728], ["O", 0.7456, 0.0321, 0.5511], ["O", 0.1697, 0.9544, 0.5295], ["O", 0.1204, 0.0817, 0.8492], ["O", 0.6585, 0.9808, 0.709], ["Ta", 0.5296, 0.8623, 0.7031], ["Mg", 0.8605, 0.4447, 0.6459], ["O", 0.3696, 0.9758, 0.8633], ["O", 0.8915, 0.4595, 0.7932], ["O", 0.5448, 0.7552, 0.8453], ["O", 0.8828, 0.3678, 0.988], ["O", 0.8717, 0.4515, 0.7113], ["O", 0.5433, 0.516, 0.4814], ["Ta", 0.5683, 0.3146, 0.5845], ["O", 0.921, 0.9368, 0.7168], ["O", 0.0952, 0.6641, 0.5595], ["O", 0.3392, 0.8014, 0.577], ["O", 0.2727, 0.19, 0.9047], ["O", 0.9951, 0.0566, 0.4764], ["O", 0.2514, 0.6611, 0.8262], ["Ta", 0.3096, 0.4471, 0.6518], ["O", 0.6054, 0.7133, 0.7202], ["O", 0.7444, 0.6639, 0.8782], ["Mg", 0.5663, 0.6463, 0.8988], ["Ta", 0.0772, 0.2506, 0.6029], ["O", 0.5963, 0.4755, 0.5661], ["O", 0.7934, 0.6847, 0.8024], ["O", 0.2296, 0.873, 0.7862], ["O", 0.8871, 0.2175, 0.8057], ["O", 0.7121, 0.697, 0.4765], ["O", 0.1534, 0.9502, 0.7002], ["Ta", 0.0078, 0.9697, 0.6645], ["Ta", 0.2701, 0.4877, 0.8131], ["O", 0.3747, 0.8712, 0.4465], ["Ta", 0.1164, 0.7846, 0.8194], ["O", 0.1353, 0.2898, 0.8107], ["O", 0.1555, 0.481, 0.7686], ["O", 0.8983, 0.2858, 0.6205], ["Ta", 0.2943, 0.9497, 0.7343], ["O", 0.8576, 0.0241, 0.6351], ["Mg", 0.2127, 0.7821, 0.5336], ["O", 0.1988, 0.1917, 0.5666], ["O", 0.6545, 0.2094, 0.6253], ["O", 0.2627, 0.4348, 0.8706], ["O", 0.5292, 0.3135, 0.9549], ["O", 0.2093, 0.1923, 0.4786], ["O", 0.9715, 0.1392, 0.5617], ["O", 0.2235, 0.7082, 0.4795], ["O", 0.2593, 0.5911, 0.623], ["Ta", 0.6491, 0.3779, 0.9129], ["O", 0.7575, 0.9906, 0.9528], ["O", 0.7498, 0.2221, 0.7301], ["O", 0.7073, 0.5373, 0.6571], ["Ta", 0.8748, 0.3148, 0.7539], ["O", 0.269, 0.4398, 0.9608], ["O", 0.2794, 0.3566, 0.7061], ["O", 0.0881, 0.6065, 0.6836], ["Ta", 0.0931, 0.656, 0.6288], ["O", 0.8655, 0.3655, 0.4493], ["Ta", 0.8865, 0.8261, 0.762], ["O", 0.0453, 0.8267, 0.6325], ["Ta", 0.6506, 0.5925, 0.5215], ["Ta", 0.2294, 0.0118, 0.8902], ["O", 0.1336, 0.8567, 0.8777], ["O", 0.4602, 0.8854, 0.7685], ["O", 0.6378, 0.9793, 0.8584], ["O", 0.492, 0.2255, 0.5413], ["O", 0.8654, 0.8703, 0.4487], ["O", 0.0801, 0.1178, 0.6446], ["Ta", 0.4614, 0.4312, 0.7389], ["Ta", 0.8559, 0.5602, 0.8436], ["O", 0.965, 0.7898, 0.961], ["O", 0.5427, 0.8487, 0.6418], ["O", 0.5346, 0.7155, 0.9522], ["O", 0.7961, 0.4261, 0.876], ["O", 0.9971, 0.6523, 0.8588], ["O", 0.0913, 0.2588, 0.9622], ["Ta", 0.7092, 0.812, 0.8411], ["O", 0.8337, 0.8868, 0.878], ["O", 0.251, 0.1188, 0.7543], ["O", 0.4226, 0.361, 0.6195], ["O", 0.3551, 0.344, 0.783], ["O", 0.2164, 0.9937, 0.9508], ["O", 0.5154, 0.995, 0.5593], ["O", 0.9826, 0.898, 0.8068], ["O", 0.7172, 0.2599, 0.552], ["Ta", 0.721, 0.5833, 0.712], ["O", 0.045, 0.3427, 0.8864], ["O", 0.6244, 0.1293, 0.996], ["O", 0.7015, 0.1921, 0.4728], ["O", 0.9104, 0.1249, 0.8891], ["O", 0.3843, 0.8747, 0.9893], ["O", 0.3722, 0.365, 0.452], ["O", 0.589, 0.7255, 0.5528], ["Mg", 0.9714, 0.7931, 0.9023], ["O", 0.5398, 0.0183, 0.4768], ["Ta", 0.111, 0.1034, 0.5199], ["Ta", 0.9886, 0.5357, 0.5421], ["Ta", 0.1973, 0.3351, 0.9184], ["O", 0.7408, 0.8927, 0.7863], ["O", 0.814, 0.5517, 0.5377], ["Ta", 0.1955, 0.2777, 0.7536], ["O", 0.4368, 0.0374, 0.7069], ["O", 0.027, 0.2631, 0.7323], ["O", 0.1289, 0.6226, 0.9869], ["O", 0.4189, 0.5566, 0.7849], ["O", 0.4234, 0.5303, 0.6918], ["O", 0.3564, 0.8165, 0.7002], ["O", 0.5114, 0.2852, 0.7108], ["Mg", 0.0132, 0.5622, 0.7373], ["Ta", 0.0106, 0.2135, 0.8481], ["O", 0.1563, 0.3711, 0.6365], ["Ta", 0.6191, 0.1123, 0.5196], ["Ta", 0.4966, 0.845, 0.5835], ["O", 0.7088, 0.4921, 0.9554], ["O", 0.0296, 0.7044, 0.7734], ["O", 0.5541, 0.1302, 0.7834], ["O", 0.6316, 0.4703, 0.7483]]}, "structure_after_r2scan": {"lattice_angstrom": [[10.88, 0.0, 0.0], [0.0, 10.88, 0.0], [0.0, 0.0, 31.269]], "sites_fractional": [["Si", 0.965, 0.9833, 0.4327], ["Si", 0.2716, 0.2668, 0.4361], ["Si", 0.972, 0.4743, 0.4349], ["Si", 0.2722, 0.7687, 0.4357], ["Si", 0.4799, 0.9747, 0.431], ["Si", 0.7677, 0.2675, 0.431], ["Si", 0.4766, 0.4731, 0.4362], ["Si", 0.7707, 0.7696, 0.4323], ["Si", 0.1252, 0.3734, 0.3942], ["Si", 0.3748, 0.1253, 0.3917], ["Si", 0.1238, 0.8769, 0.3948], ["Si", 0.3745, 0.6226, 0.3934], ["Si", 0.6218, 0.3758, 0.3916], ["Si", 0.8702, 0.1247, 0.3881], ["Si", 0.6246, 0.871, 0.3898], ["Si", 0.8763, 0.6234, 0.3914], ["Si", 0.0026, 0.25, 0.3479], ["Si", 0.2463, 0.0003, 0.3488], ["Si", 0.0032, 0.7509, 0.3488], ["Si", 0.248, 0.4998, 0.349], ["Si", 0.5003, 0.2485, 0.3478], ["Si", 0.7458, 0.9988, 0.3463], ["Si", 0.4989, 0.7444, 0.3478], ["Si", 0.7476, 0.5012, 0.348], ["Si", 0.125, 0.125, 0.3044], ["Si", 0.375, 0.375, 0.3044], ["Si", 0.125, 0.625, 0.3044], ["Si", 0.375, 0.875, 0.3044], ["Si", 0.625, 0.125, 0.3044], ["Si", 0.875, 0.375, 0.3044], ["Si", 0.625, 0.625, 0.3044], ["Si", 0.875, 0.875, 0.3044], ["Si", 0.0, 0.0, 0.261], ["Si", 0.25, 0.25, 0.261], ["Si", 0.0, 0.5, 0.261], ["Si", 0.25, 0.75, 0.261], ["Si", 0.5, 0.0, 0.261], ["Si", 0.75, 0.25, 0.261], ["Si", 0.5, 0.5, 0.261], ["Si", 0.75, 0.75, 0.261], ["Si", 0.125, 0.375, 0.2175], ["Si", 0.375, 0.125, 0.2175], ["Si", 0.125, 0.875, 0.2175], ["Si", 0.375, 0.625, 0.2175], ["Si", 0.625, 0.375, 0.2175], ["Si", 0.875, 0.125, 0.2175], ["Si", 0.625, 0.875, 0.2175], ["Si", 0.875, 0.625, 0.2175], ["Si", 0.0, 0.25, 0.174], ["Si", 0.25, 0.0, 0.174], ["Si", 0.0, 0.75, 0.174], ["Si", 0.25, 0.5, 0.174], ["Si", 0.5, 0.25, 0.174], ["Si", 0.75, 0.0, 0.174], ["Si", 0.5, 0.75, 0.174], ["Si", 0.75, 0.5, 0.174], ["Si", 0.125, 0.125, 0.1305], ["Si", 0.375, 0.375, 0.1305], ["Si", 0.125, 0.625, 0.1305], ["Si", 0.375, 0.875, 0.1305], ["Si", 0.625, 0.125, 0.1305], ["Si", 0.875, 0.375, 0.1305], ["Si", 0.625, 0.625, 0.1305], ["Si", 0.875, 0.875, 0.1305], ["Si", 0.0028, 0.9982, 0.0861], ["Si", 0.2508, 0.2494, 0.0866], ["Si", 0.9936, 0.5055, 0.0892], ["Si", 0.2539, 0.7472, 0.0873], ["Si", 0.4968, 0.0036, 0.085], ["Si", 0.7568, 0.2451, 0.0876], ["Si", 0.4997, 0.502, 0.0869], ["Si", 0.7488, 0.7504, 0.0858], ["Si", 0.124, 0.3841, 0.0493], ["Si", 0.3703, 0.1319, 0.0382], ["Si", 0.1289, 0.8709, 0.0441], ["Si", 0.3795, 0.6268, 0.0413], ["Si", 0.6311, 0.3758, 0.0477], ["Si", 0.8851, 0.1251, 0.0408], ["Si", 0.6229, 0.8737, 0.042], ["Si", 0.8736, 0.6249, 0.0422], ["Si", 0.9947, 0.2817, 0.003], ["Si", 0.2699, 0.9716, 0.9991], ["Si", 0.0216, 0.7291, 0.0017], ["Si", 0.2236, 0.5228, 0.0041], ["Si", 0.5273, 0.2452, 0.0017], ["Si", 0.7248, 0.0271, 0.0033], ["Si", 0.4829, 0.7696, 0.9964], ["Si", 0.7741, 0.4694, 0.0023], ["O", 0.6705, 0.2107, 0.8984], ["Ta", 0.7477, 0.0554, 0.8973], ["O", 0.044, 0.3959, 0.5577], ["Ta", 0.8036, 0.1592, 0.593], ["O", 0.533, 0.4768, 0.8842], ["Mg", 0.4873, 0.0117, 0.82], ["Mg", 0.3971, 0.7554, 0.801], ["O", 0.8519, 0.7029, 0.7193], ["O", 0.955, 0.5692, 0.6111], ["O", 0.0146, 0.5332, 0.4815], ["Ta", 0.5786, 0.1541, 0.7292], ["O", 0.7426, 0.0432, 0.5504], ["O", 0.1683, 0.9635, 0.5276], ["O", 0.115, 0.0941, 0.8499], ["O", 0.6497, 0.0015, 0.7084], ["Ta", 0.5225, 0.8829, 0.7005], ["Mg", 0.8542, 0.4547, 0.6444], ["O", 0.3589, 0.9818, 0.8628], ["O", 0.8793, 0.4742, 0.7915], ["O", 0.5292, 0.7637, 0.8446], ["O", 0.881, 0.3706, 0.9872], ["O", 0.8637, 0.4652, 0.7094], ["O", 0.5437, 0.5234, 0.4808], ["Ta", 0.5656, 0.3268, 0.5832], ["O", 0.9073, 0.9477, 0.7156], ["O", 0.0889, 0.6784, 0.5589], ["O", 0.335, 0.8132, 0.5767], ["O", 0.2715, 0.1992, 0.9049], ["O", 0.9929, 0.0657, 0.4753], ["O", 0.2383, 0.6774, 0.8274], ["Ta", 0.3071, 0.4625, 0.6503], ["O", 0.6025, 0.7351, 0.7162], ["O", 0.7275, 0.6692, 0.8768], ["Mg", 0.5506, 0.6521, 0.8978], ["Ta", 0.0768, 0.2608, 0.6022], ["O", 0.5989, 0.486, 0.5656], ["O", 0.7834, 0.6971, 0.8022], ["O", 0.2224, 0.8851, 0.7859], ["O", 0.8825, 0.2306, 0.8037], ["O", 0.7127, 0.7063, 0.4755], ["O", 0.1409, 0.9646, 0.7024], ["Ta", 0.9989, 0.9817, 0.6639], ["Ta", 0.2581, 0.5036, 0.814], ["O", 0.378, 0.8743, 0.4465], ["Ta", 0.1051, 0.8016, 0.8196], ["O", 0.1274, 0.2994, 0.81], ["O", 0.1411, 0.4968, 0.7704], ["O", 0.8985, 0.2961, 0.6199], ["Ta", 0.2861, 0.9665, 0.734], ["O", 0.8517, 0.0359, 0.6341], ["Mg", 0.2101, 0.7915, 0.5326], ["O", 0.1964, 0.1988, 0.5663], ["O", 0.6542, 0.2264, 0.6245], ["O", 0.2483, 0.4472, 0.8706], ["O", 0.5212, 0.3174, 0.9556], ["O", 0.2102, 0.2004, 0.4781], ["O", 0.9684, 0.1518, 0.5606], ["O", 0.2268, 0.713, 0.4796], ["O", 0.2523, 0.6007, 0.6201], ["Ta", 0.6386, 0.3834, 0.9139], ["O", 0.7581, 0.9938, 0.9526], ["O", 0.7396, 0.2404, 0.7301], ["O", 0.7025, 0.5526, 0.6549], ["Ta", 0.8675, 0.3309, 0.7531], ["O", 0.2633, 0.4442, 0.9606], ["O", 0.2749, 0.3865, 0.7079], ["O", 0.087, 0.6196, 0.6832], ["Ta", 0.0873, 0.6688, 0.6282], ["O", 0.8689, 0.3697, 0.4485], ["Ta", 0.8751, 0.8409, 0.7618], ["O", 0.039, 0.8393, 0.6325], ["Ta", 0.6499, 0.6038, 0.5199], ["Ta", 0.2227, 0.0234, 0.8913], ["O", 0.1191, 0.8708, 0.8775], ["O", 0.4498, 0.9023, 0.7676], ["O", 0.6257, 0.9865, 0.8588], ["O", 0.492, 0.2386, 0.539], ["O", 0.8685, 0.8752, 0.4482], ["O", 0.0765, 0.1259, 0.6435], ["Ta", 0.4485, 0.4546, 0.7384], ["Ta", 0.8443, 0.5701, 0.8438], ["O", 0.9587, 0.7917, 0.9617], ["O", 0.5388, 0.8677, 0.64], ["O", 0.5299, 0.7177, 0.9521], ["O", 0.7866, 0.4339, 0.8749], ["O", 0.9843, 0.6626, 0.8594], ["O", 0.0844, 0.2616, 0.9611], ["Ta", 0.6946, 0.8194, 0.8407], ["O", 0.8215, 0.8895, 0.877], ["O", 0.2455, 0.1376, 0.7524], ["O", 0.4201, 0.3749, 0.6183], ["O", 0.3452, 0.3643, 0.7837], ["O", 0.2103, 0.0009, 0.9515], ["O", 0.5114, 0.0063, 0.5573], ["O", 0.9733, 0.9171, 0.8052], ["O", 0.7165, 0.2705, 0.5511], ["Ta", 0.7132, 0.5993, 0.7097], ["O", 0.0353, 0.3494, 0.8864], ["O", 0.622, 0.1318, 0.993], ["O", 0.7025, 0.2022, 0.4721], ["O", 0.9001, 0.1264, 0.8859], ["O", 0.3799, 0.8769, 0.9868], ["O", 0.3744, 0.3699, 0.4515], ["O", 0.5839, 0.736, 0.551], ["Mg", 0.9614, 0.8011, 0.9034], ["O", 0.5429, 0.0252, 0.4751], ["Ta", 0.1095, 0.112, 0.5182], ["Ta", 0.9879, 0.5464, 0.5408], ["Ta", 0.1901, 0.3413, 0.9192], ["O", 0.728, 0.9034, 0.7861], ["O", 0.8144, 0.5636, 0.5367], ["Ta", 0.1872, 0.2959, 0.7534], ["O", 0.4293, 0.0565, 0.7065], ["O", 0.0217, 0.2823, 0.7306], ["O", 0.1242, 0.6244, 0.9863], ["O", 0.4032, 0.5789, 0.783], ["O", 0.4218, 0.5492, 0.689], ["O", 0.3484, 0.8397, 0.6972], ["O", 0.5004, 0.3034, 0.7131], ["Mg", 0.0026, 0.5799, 0.7364], ["Ta", 0.0011, 0.2231, 0.8481], ["O", 0.1581, 0.3756, 0.6376], ["Ta", 0.6172, 0.1228, 0.5176], ["Ta", 0.4924, 0.8569, 0.5816], ["O", 0.705, 0.4925, 0.9558], ["O", 0.0188, 0.7199, 0.7742], ["O", 0.5461, 0.1458, 0.7847], ["O", 0.6201, 0.4929, 0.747]]}, "definitions": "The barrier for holes is the channel's valence edge less the insulator's, and that for electrons is the insulator's conduction edge less the channel's. By our own rule, the glass's valence edge passes over one filled level for every 20 anions, which in oxides usually puts it 0.2 to 0.7 eV under the highest, and with nitrogen can put it further. Its conduction edge passes over up to as many empty levels that are spread over fewer than ten atoms.", "run_times": ["r²SCAN and HSE06 on the channel's crystal in our DFT code (8 atoms): 26 s on 16 vCPUs (Intel Xeon).", "melt, quench and vibrations of the glass with PET-MAD, 6 runs (96 atoms): 1,979 to 2,067 s each on 4 vCPUs (AMD EPYC).", "r²SCAN relaxation of the glass in our DFT code, 6 runs (96 atoms): 147 to 316 s each on 16 vCPUs (AMD EPYC).", "levels of the glass in our DFT code, once with HSE06 and twice with dielectric-dependent PBE0, 6 runs (96 atoms): 260 to 437 s each on 16 vCPUs (AMD EPYC, Intel Xeon).", "melt and quench of the insulator on the channel with PET-MAD, 10 runs (216 atoms): 671 to 1,313 s each on 16 vCPUs (AMD EPYC).", "r²SCAN relaxation of the stack in our DFT code, 10 runs (216 atoms): 101 to 351 s each on 16 vCPUs (AMD EPYC, Intel Xeon)."]}